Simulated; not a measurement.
{"formula": "ErAgPb", "space_group": "P-62m", "property": "Seebeck coefficient against doping and temperature", "of": {"carriers": "holes"}, "method": {"name": "Boltzmann equation at a constant relaxation time, on r²SCAN's bands with spin–orbit coupling", "program": "VASP 6.6.1 and BoltzTraP2 26.3.1", "known_error": "In our tests on six undoped semimetals at 300 K, it had the wrong sign in four, and missed the measured coefficients by 9 to 177 μV/K. In later tests with our DFT code on ScAs and WSi₂, whose bands overlap by over 1 eV, it had the right signs, and missed their small coefficients by up to 7 μV/K. Our only test on a doped crystal whose bands overlap by over 0.1 eV in r²SCAN was Cu₃SbSe₄, which is really a semiconductor, and there it missed measured coefficients by up to 340 μV/K."}, "notes": ["The bands are VASP's, with its own PAW files, since our DFT code can't give spin–orbit coupling with the PAW files that we made to hold 4f in the core. So their gap without the coupling can differ from the ground state's.", "BoltzTraP2 interpolated the bands from 592 k-points that symmetry leaves distinct, and misses further points near the edges by about 1 meV.", "Each mass is that of one parabolic band with as many holes and the same conductivity or Seebeck coefficient. Those are of the holes alone, and count the undoped crystal's own among them.", "The values without an axis are for grains of all orientations side by side.", "While one sign of carrier conducts, the coefficient depends on how the relaxation time changes with energy, and not on its length. The second set of values has scattering in proportion to the density of states, which in doped crystals missed measurements by more, nearly always falling short, and sometimes had the wrong sign. Among undoped semimetals it had the measured sign in CoSi, NbP, NbAs, TaAs and ScAs, but on r²SCAN's bands not in Fe₂VAl.", "Doping only moves the Fermi level in the static crystal's bands, which is crude at 10²¹ per cm³. Phonon drag and polarons are left out, and whether the crystal can be so doped or so heated isn't calculated.", "The remaining notes are on the crystal's structure and ground state.", "A real form can lie above another if it is made at high pressure or temperature. DFT can also misrank two forms, as r²SCAN puts rutile above anatase, and hcp Co above bcc.", "Er is calculated as trivalent, with its 4f electrons held in the core, so their moment and levels are left out. Its PAW file is pslibrary's, regenerated with an added f projector that was set by agreement with VASP.", "The ground state's values with spin–orbit coupling are our DFT code's without it, plus the changes that VASP finds in r²SCAN, since our DFT code can't add it with our PAW files that hold 4f electrons in the core."], "caution": "Some of these results are doubtful; see the notes after them.", "values": {"net_doping_per_cm3": [1e+18, 1e+19, 1e+20, 1e+21], "seebeck_coefficient_microvolt_per_K": {"300 K": [-13, -13, -11, 28], "600 K": [-12, -11, -6, 42], "900 K": [-4, -3, 2, 47]}, "seebeck_coefficient_with_scattering_by_density_of_states_microvolt_per_K": {"300 K": [-8, -7, -6, 11], "600 K": [-14, -13, -11, 16], "900 K": [-12, -11, -9, 13]}, "seebeck_coefficient_by_axis_microvolt_per_K": {"a": {"300 K": [-6, -6, -7, 30], "600 K": [3, 3, 6, 47], "900 K": [15, 16, 20, 56]}, "c": {"300 K": [-19, -19, -15, 26], "600 K": [-22, -21, -15, 38], "900 K": [-17, -16, -11, 40]}}, "conductivity_over_relaxation_time_1e18_per_ohm_m_s": {"300 K": [38, 38, 37, 50], "600 K": [40, 40, 39, 51], "900 K": [43, 43, 43, 53]}, "conductivity_over_relaxation_time_by_axis_1e18_per_ohm_m_s": {"a": {"300 K": [25, 25, 24, 32], "600 K": [25, 25, 25, 33], "900 K": [26, 26, 26, 35]}, "c": {"300 K": [64, 64, 61, 85], "600 K": [70, 70, 68, 85], "900 K": [78, 78, 76, 88]}}, "undoped_seebeck_coefficient_microvolt_per_K": {"300 K": -14, "600 K": -12, "900 K": -4}, "undoped_seebeck_coefficient_with_scattering_by_density_of_states_microvolt_per_K": {"300 K": -8, "600 K": -14, "900 K": -12}, "undoped_seebeck_coefficient_by_axis_microvolt_per_K": {"a": {"300 K": -6, "600 K": 3, "900 K": 15}, "c": {"300 K": -19, "600 K": -22, "900 K": -17}}, "undoped_conductivity_over_relaxation_time_1e18_per_ohm_m_s": {"300 K": 38, "600 K": 40, "900 K": 43}, "undoped_conductivity_over_relaxation_time_by_axis_1e18_per_ohm_m_s": {"a": {"300 K": 25, "600 K": 25, "900 K": 26}, "c": {"300 K": 65, "600 K": 70, "900 K": 78}}, "undoped_carriers_of_each_sign_per_cm3": {"300 K": 2.3e+20, "600 K": 2.8e+20, "900 K": 3.6e+20}, "fermi_level_below_the_valence_band_top_eV": {"300 K": [0.5, 0.5, 0.52, 0.69], "600 K": [0.5, 0.5, 0.52, 0.68], "900 K": [0.5, 0.5, 0.51, 0.68]}, "conductivity_mass_in_electron_masses": {"300 K": [0.44, 0.44, 0.45, 0.57], "600 K": [0.46, 0.46, 0.47, 0.59], "900 K": [0.5, 0.5, 0.52, 0.63]}, "seebeck_mass_in_electron_masses": {"300 K": [0.69, 0.7, 0.75, 1.0], "600 K": [0.74, 0.75, 0.8, 0.99], "900 K": [0.79, 0.79, 0.82, 0.97]}, "highest_power_factor_over_relaxation_time_1e10_W_per_m_K2_s": {"300 K": 3.9, "600 K": 8.9, "900 K": 12}, "doping_at_that_power_factor_per_cm3": {"300 K": 1e+21, "600 K": 1e+21, "900 K": 1e+21}, "seebeck_coefficient_at_that_power_factor_microvolt_per_K": {"300 K": 28, "600 K": 42, "900 K": 47}, "overlap_of_these_bands_eV": 0.62}, "structure": {"cell": {"a": 7.456, "c": 4.486}, "sites": [["Er", "3f", 0.4267, 0, 0], ["Ag", "3g", 0.7527, 0, 0.5], ["Pb", "1a", 0, 0, 0], ["Pb", "2d", "1/3", "2/3", 0.5]], "relaxed_in": "r²SCAN", "starting_structure": "a calculated one from the Materials Project"}, "ground_state": {"method": "r²SCAN", "program": "our DFT code", "energy_above_hull_meV_per_atom": 23, "magnetic_order_without_4f_moments": "none"}, "notes_on_the_results": {"notes": ["The undoped crystal's own electrons and holes change the coefficient by 10 μV/K or more up to 10²⁰ per cm³ at 300 K, up to 10²¹ at 600 K and up to 10²¹ at 900 K, and the second set's often at heavier doping and lower temperature too. Those values, of which some even have their sign reversed, hang on the overlap, and on giving electrons and holes the same relaxation time. r²SCAN can close a real gap. In our DFT code and without spin–orbit coupling, HSE06 gives these bands no gap.", "The bands have an overlap of 0.62 eV, against an overlap of 0.42 eV without spin–orbit coupling. A narrow gap or an overlap can change much with the method, and these results with it. The 4f electrons of Er are held in the core. That leaves out their moments, which would scatter the carriers, and their levels, which may lie in the gap and trap them.", "Within 0.3 eV of their top, the valence bands have maxima at Γ (one valley).", "If the real crystal has a gap, even HSE06 may leave it too narrow or closed, since the structure was relaxed without one, which can move the bonds that set it.", "The undoped values hang on the overlap, and the coefficient above all on the assumption that electrons and holes have the same relaxation time.", "The highest power factor is sought among the dopings of 10¹⁷ to 10²¹ per cm³ that give the coefficient the carriers' own sign, and leave the Fermi level within 0.5 eV of the overlap. At 600 and 900 K it is still rising at one of those limits. At 300, 600 and 900 K its coefficient is under 100 μV/K in size, so the carriers' own conduction of heat would leave a poor thermoelectric.", "The remaining notes are on the crystal's structure and ground state.", "The crystal lies 23 meV per atom above another structure of this formula, one built by analogy with a form of HoAgPb, in space group P6_3mc."]}, "run_times": {"this_property": ["VASP, r²SCAN single point, 2 runs (9 atoms): 2.9 min (36 k-points, light settings) and 6.2 min (243 k-points) on 4 vCPUs.", "VASP, r²SCAN single point with band energies (9 atoms, 243 k-points, bands at 280 k-points): 14 min on 16 vCPUs (Intel Xeon).", "VASP, r²SCAN+SOC single point with band energies, 4 runs (9 atoms, 324 k-points): from 45 min (bands at 25 k-points) to 2.3 h (bands at 242 k-points) on 16 vCPUs, summing to 5.8 h.", "BoltzTraP2, band interpolation and Boltzmann transport (9 atoms, 22 bands, 592 irreducible k-points): 41 s on 4 vCPUs (AMD EPYC).", "BoltzTraP2, band interpolation and search for valleys (9 atoms, 22 bands, 592 irreducible k-points): 24 s on 4 vCPUs (AMD EPYC).", "Together these used 97 vCPU-hours."]}}